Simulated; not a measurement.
{"material": "amorphous SiO₂/largely crystalline HfO₂ with an oxide layer of 50% Al and 50% Tm", "family": "dipole layers between amorphous silica and largely crystalline hafnia", "design": {"dopant": "Tm", "codopant": "Al", "share": 50}, "added_cations_1e14_per_cm2": {"Al": 3.63, "Tm": 3.63}, "method": "Learned potentials made this structure. NEP89 quenched the two films, and PET-MAD relaxed them, and then, with every mass set to 25 u, melted the middle of the stack at 5000 K, held it at 3200 K for 4.5 ps, cooled it to 1400 K in 9 ps and then to 100 K, and relaxed it. r²SCAN in our DFT code at 500 eV (PAW, Γ point, dipole correction) then relaxed it for up to 12 steps, towards 0.12 eV/Å. Atoms tagged 0 stayed where the potentials put them, and those tagged 2 moved as one body. The undoped stacks' and crystalline oxides' values were calculated beforehand in our DFT code, with the same PAW files. A threshold shift is the vacuum step of a blank, which is the same stack with a layer of HfO₂, less this stack's. The learned potential is poor for open 4f shells, so it melted Lu in place of Tm, and only the DFT relaxation tells the two apart. There Tm is trivalent, with its 4f electrons held in the core, so their levels are left out of the gap.", "check_against_measurements": "This method missed its check: for six elements, differences between mean shifts were 0.32 V off, where 0.25 was allowed and predicting no change gives 0.44. That supports a large change's direction, and not its size. The other quantities are unchecked. Measured with Al alone, in other stacks: +40 mV for each 10¹⁴/cm² (Suarez-Segovia et al., IEEE Electron Device Letters), and +0.12 V for 0.56 nm of its oxide (Zheng et al., IEEE Transactions on Electron Devices, 2022). No measured shift was compared for Tm.", "limits": "There is no silicon channel, gate metal or fixed charge, and the layer was put at the interface by hand. The potentials have no explicit long-range electrostatics. PET-MAD's energies favour large dipoles more than r²SCAN's do, so it probably exaggerates differences between layers. The slab's free faces can set its gap. The melt's height is fixed by an assumed volume for each oxide, which the added thickness mostly repeats.", "note": "This is one small glass. Its step scatters from glass to glass by 0.6 to 1.2 V, depending on the layer, so only the mean of many is a prediction. A state's shares are as our DFT code divides it among the atoms, and another division would give other shares.", "caution": "Some of these results are doubtful; see the notes after them.", "zero_of_the_shifts": "The blank only adds HfO₂ to HfO₂, which should shift nothing, yet its vacuum step lies 0.26 ± 0.05 V from that of the stack with no layer, for an unknown cause. So the zero of these shifts is unsure by about that much, and those from the blank were mostly more negative than the measured ones. This layer's mean shift is negative from the blank and positive from the stack with no layer, so the calculation doesn't show which way it moves a threshold.", "threshold_shift_of_all_cells_V": {"mean": -0.088, "standard_error": 0.086, "cells": 127, "mean_from_the_stack_with_no_layer": 0.173}, "r2SCAN": {"vacuum_step_hafnia_less_silica_eV": -0.853, "slab_gap_eV": 4.215, "highest_filled_state_shares": {"Si": 0.0, "O": 0.95, "Hf": 0.03, "Al": 0.01, "Tm": 0.01}, "lowest_empty_state_shares": {"Si": 0.01, "O": 0.42, "Hf": 0.52, "Al": 0.03, "Tm": 0.02}, "threshold_shift_V": -0.69, "largest_force_left_eV_per_angstrom": 0.113, "dopants": {"Al": {"effective_coordination_number": 4.09, "oxygen_bond_angstrom": 1.791, "share_of_its_oxygens_on_Si": 0.25, "share_of_its_oxygens_on_Hf": 0.81}, "Tm": {"effective_coordination_number": 5.71, "oxygen_bond_angstrom": 2.234, "share_of_its_oxygens_on_Si": 0.44, "share_of_its_oxygens_on_Hf": 0.72}}, "Si_O_Si_bridges": 42, "oxygens_on_one_Si": 12, "O_O_bonds": 0}, "structure_from_the_learned_potentials": {"cell_angstrom": [10.5, 10.5, 29.0], "elements": "Si O Si Si Si O O O O Si O O Si O O O O O Si O O Si O O Si Si O Si O Si O O O O Si O O Si O Si O O O Si Si O Si Si Si O Si O O O Si O O O O O O O O Si O O O O O Si O O Hf O Hf O O O O O O Hf O O O Hf Hf O Hf O O Hf Hf Hf O O Hf O Hf O O Hf Hf Hf O Hf O O O Hf O O Hf Hf Hf O O O O O O Hf O O Hf O O O O O O O O O O Hf O O Hf Hf O O O O O O Al O Al O Al O O Tm O Tm Tm O O Tm O O Al O", "tags": "00001001110001000001110011011001110110111000011011000011100110111100100022121212221221212222211121112112212222112212212112211122222111111211111111111111111111111111", "positions_angstrom": [[8.664, 9.329, 6.394], [10.185, 8.838, 6.333], [7.684, 6.596, 6.247], [7.259, 2.282, 8.673], [7.676, 8.557, 11.815], [2.057, 10.131, 6.315], [5.978, 1.662, 7.879], [2.515, 5.667, 11.148], [1.926, 9.556, 10.804], [2.818, 2.344, 9.273], [9.453, 3.037, 5.4], [3.985, 9.291, 7.79], [4.941, 5.082, 6.42], [10.065, 10.127, 9.964], [10.035, 4.465, 7.649], [1.264, 8.725, 8.378], [8.048, 9.364, 7.914], [1.68, 3.224, 8.446], [7.469, 8.053, 8.713], [3.331, 0.027, 12.682], [3.704, 7.356, 9.811], [3.194, 0.015, 11.075], [6.226, 5.941, 5.904], [8.746, 0.332, 5.783], [5.258, 4.369, 9.342], [3.962, 6.343, 11.05], [8.416, 2.32, 7.557], [9.146, 0.637, 10.902], [4.122, 3.251, 9.459], [5.539, 1.998, 6.333], [4.389, 0.881, 6.063], [0.524, 5.921, 12.653], [8.453, 7.592, 12.813], [8.037, 1.438, 9.954], [3.386, 0.126, 7.104], [2.697, 1.559, 10.7], [0.357, 4.992, 10.053], [2.026, 5.938, 6.267], [8.432, 10.032, 11.949], [5.335, 7.851, 13.423], [6.736, 3.687, 9.284], [6.88, 1.986, 5.41], [7.811, 8.13, 5.645], [4.512, 8.522, 9.091], [0.859, 4.606, 8.563], [10.045, 1.486, 11.979], [2.849, 2.777, 15.203], [1.22, 8.806, 6.757], [0.946, 6.083, 11.099], [5.155, 5.325, 10.639], [9.922, 4.499, 6.02], [8.8, 5.603, 5.625], [1.813, 5.718, 7.868], [5.887, 7.891, 8.572], [1.013, 6.674, 14.02], [8.709, 1.25, 19.754], [6.17, 8.744, 12.361], [4.932, 5.23, 8.023], [3.539, 5.602, 5.802], [0.423, 7.552, 10.59], [1.759, 2.567, 14.019], [0.9, 5.006, 5.504], [4.432, 9.791, 10.23], [0.757, 8.999, 9.887], [7.813, 8.096, 10.272], [9.445, 4.734, 15.962], [4.967, 3.49, 6.109], [1.839, 7.519, 6.014], [10.159, 7.029, 14.837], [8.409, 1.913, 5.986], [7.998, 6.759, 7.861], [3.024, 1.074, 8.348], [6.152, 5.209, 22.074], [7.264, 3.459, 21.784], [4.075, 10.281, 19.498], [9.985, 10.457, 21.586], [8.078, 0.061, 17.324], [7.594, 1.71, 23.598], [9.471, 2.036, 14.866], [4.785, 1.707, 23.55], [9.984, 3.452, 21.582], [3.488, 10.456, 23.173], [2.62, 6.572, 17.587], [2.016, 10.456, 21.781], [7.265, 10.461, 21.784], [1.717, 8.349, 18.099], [0.9, 1.706, 22.063], [3.48, 1.843, 19.52], [0.902, 8.706, 22.066], [2.344, 8.708, 23.596], [2.343, 1.709, 23.589], [8.74, 3.457, 23.171], [0.902, 5.205, 22.064], [1.826, 2.24, 18.425], [8.833, 9.204, 15.426], [6.06, 1.685, 19.991], [6.153, 8.711, 22.072], [3.299, 4.592, 19.282], [9.258, 7.004, 19.453], [5.777, 5.179, 19.872], [4.736, 10.459, 21.59], [4.217, 6.305, 19.049], [9.759, 0.442, 16.11], [8.739, 10.459, 23.173], [7.596, 5.208, 23.6], [8.078, 3.167, 16.021], [10.038, 1.708, 23.542], [4.786, 5.208, 23.549], [2.014, 6.956, 21.782], [6.15, 1.71, 22.073], [2.114, 10.466, 18.611], [2.03, 5.899, 14.988], [3.488, 6.956, 23.174], [3.486, 3.456, 23.173], [10.31, 10.48, 19.366], [9.983, 6.956, 21.582], [4.786, 8.706, 23.546], [3.48, 8.307, 19.24], [2.343, 5.206, 23.595], [1.544, 8.21, 13.635], [6.816, 4.63, 15.601], [8.742, 6.957, 23.174], [7.596, 8.713, 23.6], [0.671, 1.755, 20.04], [4.91, 3.354, 19.478], [5.025, 3.031, 17.443], [4.735, 6.957, 21.589], [10.038, 5.205, 23.539], [4.735, 3.457, 21.59], [2.015, 3.458, 21.778], [10.038, 8.702, 23.542], [8.1, 3.084, 17.942], [0.648, 8.682, 19.966], [5.931, 9.18, 19.902], [2.047, 3.184, 16.588], [7.12, 0.138, 19.142], [0.57, 3.878, 18.637], [7.264, 6.96, 21.789], [2.687, 9.898, 14.452], [9.354, 3.254, 19.463], [0.089, 1.379, 17.637], [8.603, 9.052, 19.273], [4.03, 3.882, 15.066], [0.261, 6.759, 18.268], [10.425, 9.351, 17.451], [6.071, 6.987, 14.552], [8.666, 8.844, 17.281], [4.329, 6.959, 12.485], [0.247, 1.769, 13.595], [0.622, 0.133, 14.438], [5.229, 4.365, 16.269], [4.978, 5.9, 17.172], [4.312, 8.701, 14.384], [0.834, 5.152, 16.888], [5.246, 0.248, 17.879], [9.885, 8.861, 13.666], [3.706, 7.016, 15.771], [6.602, 1.825, 15.669], [8.185, 7.195, 17.453], [8.083, 6.409, 15.432], [3.58, 1.256, 15.545], [8.808, 5.161, 19.789], [5.182, 1.44, 16.548], [2.53, 8.836, 16.233]]}, "structure_after_r2SCAN": {"cell_angstrom": [10.5, 10.5, 29.0], "elements": "Si O Si Si Si O O O O Si O O Si O O O O O Si O O Si O O Si Si O Si O Si O O O O Si O O Si O Si O O O Si Si O Si Si Si O Si O O O Si O O O O O O O O Si O O O O O Si O O Hf O Hf O O O O O O Hf O O O Hf Hf O Hf O O Hf Hf Hf O O Hf O Hf O O Hf Hf Hf O Hf O O O Hf O O Hf Hf Hf O O O O O O Hf O O Hf O O O O O O O O O O Hf O O Hf Hf O O O O O O Al O Al O Al O O Tm O Tm Tm O O Tm O O Al O", "tags": "00001001110001000001110011011001110110111000011011000011100110111100100022121212221221212222211121112112212222112212212112211122222111111211111111111111111111111111", "positions_angstrom": [[8.664, 9.329, 6.394], [10.185, 8.838, 6.333], [7.684, 6.596, 6.247], [7.259, 2.282, 8.673], [7.616, 8.512, 11.786], [2.057, 10.131, 6.315], [5.978, 1.662, 7.879], [2.45, 5.682, 11.104], [1.862, 9.609, 10.774], [2.819, 2.354, 9.26], [9.453, 3.037, 5.4], [3.985, 9.291, 7.79], [4.941, 5.082, 6.42], [9.998, 10.086, 9.855], [10.035, 4.465, 7.649], [1.264, 8.725, 8.378], [8.048, 9.364, 7.914], [1.68, 3.224, 8.446], [7.469, 8.053, 8.713], [3.311, 0.085, 12.612], [3.662, 7.342, 9.729], [3.156, 0.039, 11.028], [6.226, 5.941, 5.904], [8.746, 0.332, 5.783], [5.255, 4.374, 9.348], [3.894, 6.364, 10.998], [8.416, 2.32, 7.557], [9.093, 0.58, 10.806], [4.135, 3.241, 9.437], [5.539, 1.998, 6.333], [4.389, 0.881, 6.063], [0.393, 5.921, 12.572], [8.324, 7.502, 12.795], [7.95, 1.371, 9.911], [3.386, 0.126, 7.104], [2.667, 1.586, 10.675], [0.297, 4.989, 10.023], [2.026, 5.938, 6.267], [8.456, 9.946, 11.886], [5.207, 7.989, 13.318], [6.737, 3.692, 9.286], [6.88, 1.986, 5.41], [7.811, 8.13, 5.645], [4.512, 8.522, 9.091], [0.859, 4.606, 8.563], [9.998, 1.488, 11.781], [2.716, 2.797, 14.932], [1.22, 8.806, 6.757], [0.88, 6.088, 11.05], [5.1, 5.338, 10.638], [9.922, 4.499, 6.02], [8.8, 5.603, 5.625], [1.813, 5.718, 7.868], [5.887, 7.891, 8.572], [1.011, 6.68, 13.884], [8.333, 1.202, 19.36], [6.111, 8.812, 12.252], [4.932, 5.23, 8.023], [3.539, 5.602, 5.802], [0.372, 7.568, 10.563], [1.65, 2.539, 13.743], [0.9, 5.006, 5.504], [4.394, 9.782, 10.215], [0.721, 9.005, 9.858], [7.814, 8.036, 10.261], [9.294, 4.73, 15.512], [4.967, 3.49, 6.109], [1.839, 7.519, 6.014], [10.222, 7.063, 14.79], [8.409, 1.913, 5.986], [7.998, 6.759, 7.861], [3.024, 1.074, 8.348], [5.741, 5.139, 21.714], [6.853, 3.389, 21.423], [3.732, 10.279, 19.144], [9.574, 10.387, 21.226], [7.693, -0.052, 16.987], [7.184, 1.64, 23.237], [9.269, 2.028, 14.52], [4.375, 1.636, 23.189], [9.573, 3.382, 21.222], [3.077, 10.386, 22.812], [2.384, 6.593, 17.306], [1.605, 10.386, 21.42], [6.855, 10.391, 21.424], [1.396, 8.328, 17.798], [0.49, 1.636, 21.703], [3.129, 1.832, 19.128], [0.491, 8.636, 21.705], [1.933, 8.637, 23.235], [1.932, 1.639, 23.228], [8.329, 3.386, 22.81], [0.491, 5.135, 21.704], [1.471, 2.151, 18.043], [8.578, 9.104, 15.099], [5.651, 1.588, 19.636], [5.742, 8.64, 21.712], [2.987, 4.6, 18.964], [8.936, 6.928, 19.072], [5.458, 5.123, 19.565], [4.325, 10.389, 21.229], [3.907, 6.312, 18.811], [9.31, 0.434, 15.788], [8.328, 10.389, 22.812], [7.186, 5.138, 23.24], [7.884, 3.24, 15.596], [9.627, 1.637, 23.182], [4.376, 5.138, 23.188], [1.603, 6.886, 21.422], [5.739, 1.64, 21.713], [1.758, 10.445, 18.277], [2.038, 5.843, 14.758], [3.078, 6.886, 22.814], [3.075, 3.386, 22.812], [9.941, 10.427, 19.024], [9.572, 6.885, 21.222], [4.375, 8.636, 23.185], [3.1, 8.316, 18.995], [1.932, 5.136, 23.234], [1.538, 8.184, 13.435], [6.617, 4.693, 15.232], [8.331, 6.887, 22.813], [7.185, 8.643, 23.239], [0.298, 1.711, 19.676], [4.561, 3.326, 19.127], [4.898, 3.024, 17.119], [4.324, 6.887, 21.229], [9.627, 5.135, 23.178], [4.324, 3.387, 21.23], [1.604, 3.388, 21.417], [9.627, 8.632, 23.181], [7.883, 3.089, 17.499], [0.278, 8.639, 19.624], [5.55, 9.083, 19.551], [1.86, 3.181, 16.285], [6.762, 0.035, 18.816], [0.268, 3.816, 18.258], [6.853, 6.89, 21.429], [2.563, 9.996, 14.347], [9.053, 3.188, 19.081], [-0.275, 1.333, 17.267], [8.246, 8.972, 18.924], [3.913, 3.857, 14.775], [0.005, 6.69, 17.98], [10.092, 9.328, 17.116], [5.914, 7.083, 14.416], [8.362, 8.777, 16.949], [4.211, 7.084, 12.389], [0.132, 1.754, 13.4], [0.443, 0.123, 14.254], [5.071, 4.403, 15.991], [4.762, 5.878, 16.949], [4.228, 8.854, 14.289], [0.645, 5.153, 16.57], [4.962, 0.204, 17.524], [9.896, 8.811, 13.486], [3.602, 7.092, 15.581], [6.49, 1.772, 15.314], [7.966, 7.11, 17.094], [7.982, 6.453, 15.007], [3.424, 1.277, 15.31], [8.504, 5.086, 19.41], [5.066, 1.438, 16.229], [2.337, 8.869, 16.021]]}, "notes_on_the_results": {"known_limit": "Where our DFT code holds a lanthanide's 4f shell in the core, it uses pslibrary's PAW files with an added f projector. That projector was set by agreement with VASP, so a repeat in VASP isn't wholly independent. "}, "run_times": ["melt and quench of 2 cells with the learned potential PET-MAD, 64 runs (164 atoms): 3,037 to 5,929 s each on 4 vCPUs (AMD EPYC, Intel Xeon).", "r²SCAN relaxation in our DFT code, 127 runs (164 atoms): 94 to 840 s each on 16 vCPUs (AMD EPYC, Intel Xeon).", "HSE06 single point in our DFT code, 4 runs (164 atoms): 530 to 1,198 s each on 16 vCPUs (AMD EPYC, Intel Xeon)."]}